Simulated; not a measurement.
{"formula": "Ru3Ge7", "space_group": "Im-3m", "property": "plasma frequency and Fermi velocity", "method": {"name": "r²SCAN", "program": "The DFT code and BoltzTraP2 26.3.1", "known_error": "In our tests on 28 metals, its plasma frequencies missed the measured ones by 13% in the median and were mostly too high, most of all in the magnets Fe and FeSn, at 1.7 and 2.6 times the measured."}, "notes": ["BoltzTraP2 interpolated the bands from 413 irreducible k-points. The sums over the Fermi surface are at 300 K, without spin–orbit coupling. The plasma frequency is Drude's, unscreened. All electrons are taken to have one mean free path λ, which isn't calculated. Correlations that make electrons heavier are left out."], "values": {"plasma_frequency_eV": 3.09, "rms_fermi_velocity_1e5_m_per_s": 3.86, "resistivity_times_mean_free_path_1e-16_ohm_m2": 22.0}, "structure": {"cell": {"a": 8.678}, "sites": [["Ru", "12e", 0.3423, 0, 0], ["Ge", "12d", 0.25, 0, 0.5], ["Ge", "16f", 0.1609, 0.1609, 0.1609]], "relaxed_in": "r²SCAN", "starting_structure": "a calculated one from the Alexandria database"}, "ground_state": {"method": "r²SCAN", "program": "dft", "energy_above_hull_meV_per_atom": 88, "magnetic_order": "none"}, "notes_on_the_results": {"notes": ["On their own k-mesh, these sums have 0.40 states per eV and atom at the Fermi level."]}, "run_times": {"this_property": ["r²SCAN single point with band energies (20 atoms, 6×6×6 k-mesh, bands at 16 k-points): 26 s on 4 vCPUs (AMD EPYC).", "r²SCAN single point with band energies, 8 runs (20 atoms, 6×6×6 k-mesh): from 13 s (bands at 35 k-points) to 54 s (bands at 320 k-points) on 16 vCPUs (AMD EPYC), summing to 5.0 min.", "BoltzTraP2, band interpolation and Boltzmann transport, 5 runs (20 atoms, 7 bands): from 3 s (72 irreducible k-points) to 9 s (413 irreducible k-points) on 4 vCPUs (AMD EPYC), summing to 28 s.", "Together these used 84 vCPU-minutes."]}}